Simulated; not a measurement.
{"formula": "ScFe2BP", "space_group": "I4mm", "property": "optical response and colour of a metal", "method": {"name": "r²SCAN", "program": "dft", "known_error": "In our tests on 21 metals, its reflectance near 633 nm missed the measured one by 4 percentage points in the median, but by 19 to 28 in copper, TiN and AuAl₂, and in an earlier test by 38 in VN."}, "notes": ["The spectrum is that of independent particles, without local fields or spin–orbit coupling. The free electrons' damping isn't calculated, but taken as 0.1 eV. The transitions between bands are smeared by 0.1 eV, and their lifetimes, which would smooth peaks and dips, are left out.", "A reflectance is a flat surface's at normal incidence, and the colour is that of its mirror reflection in daylight. They and ε are means over polarisations. The film is free-standing and has that mean ε, and the sunlight is AM1.5G. The sphere is far smaller than the wavelength, and a value for a range is a mean over photon energy.", "These are the figures of the magnetic order that is given, and can change much with that order. The plasma energy and colour can be far off if the moments are false.", "The lowest plasmon is taken as the first energy at which ε₁ rises through zero with an ε₂ under 2, or under 5 if that zero is sharp. The strongest peak of energy loss can lie far higher. Over 8 eV ε₁ often grazes zero, so the plasmon can be many eV wide, and another zero could have counted. Its energy hasn't been tested against measurement.", "The remaining notes are on the crystal's structure and ground state.", "r²SCAN puts the magnetic metals Cr, Fe and Co too low in energy beside many of their compounds, so one that has been made can seem unstable, most of all where that element is among its competing phases.", "r²SCAN can give a metal moments that are too large, or that the real one lacks, and can choose the wrong order."], "structure": {"cell": {"a": 3.539, "c": 9.597}, "sites": [["Sc", "2a", 0, 0, 0], ["Fe", "4b", 0, 0.5, 0.2385], ["B", "2a", 0, 0, 0.6025], ["P", "2a", 0, 0, 0.3973]], "relaxed_in": "r²SCAN", "starting_structure": "a calculated one from the Open Quantum Materials Database"}, "values": {"unscreened_plasma_energy_of_free_electrons_eV": 3.75, "least_unscreened_plasma_energy_over_polarisations_eV": 3.3, "polarisation_of_plasmon_and_onset": "along c", "lowest_plasmon_eV": 19.38, "interband_onset_eV": null, "reflectance_percent": {"450 nm": 49, "550 nm": 50, "633 nm": 52, "650 nm": 52}, "permittivity_at_633_nm": {"ε1": 1.8, "ε2": 19}, "interband_ε2": {"0.5 eV": 40, "0.75 eV": 32, "1 eV": 28, "1.25 eV": 27, "1.5 eV": 23, "2 eV": 18, "3 eV": 12, "5 eV": 7.4}, "colour_CIELAB": {"L*": 76, "a*": 1, "b*": 1, "C*": 2}, "sunlight_absorbed_by_an_opaque_piece_percent": 46, "daylight_through_a_10_nm_film_percent": 26, "width_of_hyperbolic_range_eV": 0.0, "absorption_of_a_small_sphere_in_water_um2_per_um3": {"400 to 700 nm": 16, "700 to 1350 nm": 5.2}, "mean_interband_ε2_from_800_to_2500_nm": 29}, "ground_state": {"method": "r²SCAN", "program": "dft", "energy_above_hull_meV_per_atom": 143, "magnetic_order": "ferromagnetic"}, "notes_on_the_results": {"notes": ["The free electrons' plasma energy is 3.75 eV (3.3 across c and 4.5 along c). The plasmon is given for light polarised along c, where the crystal conducts best. That polarisation's ε₁ first rises through zero at 2.47 eV, but with an ε₂ of 13 that is too damped to count as a plasmon. The lowest zero that is sharp, or has little loss, is the plasmon at 19.38 eV.", "For light polarised along c, the ε₂ of the transitions between bands is already over 1 at 0.3 eV, the lowest energy that is looked at, so no onset is given. A clear window, in which it stays under 1 just above the plasmon, is looked for only where the plasmon lies under 5 eV.", "At 633 nm, by axis, ε is 3.8 + 20i across c and −2.4 + 17i along c. Depending on the polarisation, it reflects 50% across c and 54% along c, a contrast of 3 points by the unrounded values.", "The absorption of a small sphere of it in water has no strong, clear peak between 0.5 and 5 eV, but rises to 55 μm² per μm³ by 5 eV. The sphere's plasmon needs ε₁ near −3.5 and a small ε₂.", "From 0.77 eV to 2.47 eV, ε₁ is negative for one polarisation and positive for another, and that is the widest of several such stretches. But to count as hyperbolic it has to be larger in size than ε₂ in both, and no such range is 0.05 eV wide. Within that stretch it comes nearest at 1.29 eV, where ε is 9.4 + 25i across c and −12 + 31i along c."]}, "run_times": {"this_property": ["r²SCAN single point with independent-particle optics (5 atoms, 1,600 k-points, 800-point k-mesh for the optics, 65 bands, k·p interpolation between the k-points, spin-polarised): 84 s on 4 vCPUs (AMD EPYC)."]}}